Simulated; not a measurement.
{"formula": "La2PdO2", "space_group": "I4/mmm", "property": "band gap", "method": {"name": "HSE06, without phonons or spin–orbit coupling, but for the values that name the coupling", "program": "dft", "known_error": "We have no test on such crystals, and in our tests on nine compounds of Pd, Pt or Ir without moments, none an oxide, fluoride or chloride, HSE06 missed the measured gap by 0.3 eV on average, either way."}, "notes": ["Coordinates of k are in the reciprocal axes of the conventional cell."], "values": {"band_gap_eV": 0.3, "gap_type": "indirect", "valence_top_at": "zone-boundary point k = (0.5, 0.5, 0.5)", "conduction_bottom_at": "zone-boundary point k = (0.5, 0, 0.5)", "least_direct_gap_eV": 0.46, "least_direct_gap_at": "zone-boundary point k = (0.5, 0.5, 0)", "band_gap_with_spin_orbit_eV": 0.29}, "structure": {"cell": {"a": 4, "c": 12.913}, "sites": [["La", "4e", 0, 0, 0.3471], ["Pd", "2a", 0, 0, 0], ["O", "4d", 0, 0.5, 0.25]], "relaxed_in": "r²SCAN", "starting_structure": "a calculated one from the Alexandria database"}, "ground_state": {"method": "r²SCAN", "program": "dft", "energy_above_hull_meV_per_atom": 89, "band_gap_eV": 0.51, "magnetic_order": "none"}, "notes_on_the_results": {"notes": ["The gap with spin–orbit coupling is HSE06's, less the 0.01 eV that the coupling takes from the gap in r²SCAN on this structure."]}, "run_times": {"this_property": ["HSE06 single point with band energies (5 atoms, 147 k-points, bands at 5 k-points): 11 s on 16 vCPUs (AMD EPYC).", "HSE06 single point (5 atoms, 147 k-points): 10 s on 16 vCPUs (AMD EPYC).", "r²SCAN+SOC single point with band energies (5 atoms, 147 k-points, with a search for the band edges over many further k-points): 8 s on 16 vCPUs (AMD EPYC).", "Together these used 7.7 vCPU-minutes.", "Of these, the runs added for a study of the band edges with spin–orbit coupling (methods run: r²SCAN+SOC) used 2.1 vCPU-minutes.", "A calculation may also rest on runs that weren't added for it."]}}